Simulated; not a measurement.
{"property": "core-level binding energies and their shifts (XPS)", "surface": "bare NiSi(010), in the setting Pnma, whose b is the shortest axis", "species": "Br2 (bromine), after a reaction on the surface. It is split into 2 × Br (bonded to the surface's Si). Within the adsorbate 1 Br–Br bond opened.", "structure_from": "r²SCAN+rVV10 in our DFT code relaxed it, after a search with a learned potential. That search was for the whole adsorbate and met this product on the way, so other products may lie lower, and the barrier to it wasn't calculated. In that functional it lies at -4.47 eV from the clean slab and the free adsorbate.", "series": ["Core levels of the products of the adsorption of the halogens on bare NiSi(010), in the setting Pnma, whose b is the shortest axis, changing the halogen", "Core levels of the products of the adsorption of Br2 on bare silicides and aluminides, changing the compound"], "slab": "The slab was cut from the bulk crystal, with 5 atomic layers. The lowest 2 are held at the bulk's places. Here its cell has 40 Ni, 40 Si and 2 Br in all, on 1.13 nm², which makes 0.89 of the added species per nm². This five-layer slab takes a (1×2) distortion of up to 0.5 Å, which is calculated and not a measured one, and an adsorbate can change it. The clean face is metastable, as a rearranged form of a slab of 80 atoms lies about 0.1 eV lower in r²SCAN+rVV10.", "definition": "A binding energy is the energy that takes one electron out of that atom's core shell, with the other electrons relaxed and the nuclei held, as in the main line of an X-ray photoelectron spectrum (XPS). It counts from the Fermi level. For a shift from a gas, the clean face's work function is added. A shift is this line less the other, so that a positive one is a higher binding energy. Its initial-state part is the change in the depth of the shell's Kohn–Sham level without a hole, and its final-state part is the rest, which is negative where the hole is better screened. Satellites, multiplets and vibrations are left out.", "method": "Plane-wave PAW DFT in VASP 6.6.1, in r²SCAN, RPBE and PBEsol, all on that one structure, with a cutoff of 450 eV, real-space projectors, Gaussian smearing of 0.15 eV, a shifted 3×3 mesh, and the Coulomb kernel cut off across the vacuum. The PAW files are Ni, Si_GW and Br_GW. Each energy is the difference of two self-consistent total energies, with and without the hole (ΔSCF). The hole is spherical and has no spin, and the rest of the core is frozen. The runs have no spin. The electron goes to the Fermi level. Our own classical correction, for a charge and its mirror image with the calculated dipole, takes out the repulsion of the hole's periodic images. Charges are Bader's, from critic2, and count the hole's own. They're only a rough guide to a shift, since a hole makes its atom's basin swell, and the border between two atoms of one element moves easily. So a species' gain of Bader electrons overstates what the hole draws from the slab, most of all where its atom is bonded to the surface. A bond here is a distance within about 0.4 Å of the sum of two covalent radii.", "scale": "The calculation gives only differences, so each functional is made to match one measured line of each element, which no shift depends on: Br 3d5/2 at 77.36 eV in HBr gas (as given by Beach, 1985); Si 2p3/2 at 107.1 eV in SiH4 gas (our estimate from the 107.3 eV that Ozaki et al., 2016 give for Si 2p, which we take for the doublet's centre); Ni 2p3/2 at 852.8 eV from the Fermi level in NiAl (as given by Hsu et al., 1988).", "known_errors": "Our lab check was on faces of metals, clean and with atoms or small molecules. r²SCAN missed 19 measured shifts of the substrate's own top atoms by 0.07 eV on average, or 20% of their mean size (RPBE by 0.06 eV and PBEsol by 0.06 eV), and by 0.1 at most, and had the right sign in 15 of the 15 of 0.2 eV or more. It missed 34 binding energies by 0.20 eV on average, or 0.05% (RPBE by 0.26 eV and PBEsol by 0.27 eV), and by 0.7 at most. In a change of those from one species or surface to another it missed by 0.29 eV, or 23% of the changes' mean size. That met our own marks. It had no case like this one, with such a species on this sort of substrate, so these values' errors may be larger. The scale of Ni is set in a metallic crystal, and carries over to other materials less well. On such scales r²SCAN's binding energies of gases were off from measurements by -0.1 to +0.1 eV for Sn, -1.2 to -0.3 eV for Ti, -1.1 to -0.3 eV for Cr, +0.3 to +0.4 eV for Fe and +0.2 to +0.9 eV for Co (at most 0.3%), and no other element was tested. A distance between such a line and another element's has that error too, and shifts between like compounds should be surer. On the molecules by which we chose the PAW files, r²SCAN's shifts differed on average from those of all-electron PySCF, whose whole core relaxes, by 0.08 eV for Br (3%; 4 molecules; 0.01 eV in the final-state part alone), 0.18 eV for Si (7%; 6 molecules; 0.11 eV in the final-state part alone) and 0.08 eV for Ni (8%; 3 molecules; 0.23 eV in the final-state part alone). In tests on Al, Cu or Ru, a line moved by 0.02 eV on average and 0.07 at most with the holes twice as far apart, at the same coverage (6 holes, in PBEsol); by 0.01 eV on average and 0.02 at most with a finer k-mesh (6 holes, in PBEsol); by 0.04 eV on average and 0.14 at most with a cutoff of 600 eV and exact projectors (6 holes, in r²SCAN). At the top of a tall species the holes' distance moved one by 0.11 eV. No thicker slab of a metal was tested. No shift of a surface species from a free molecule was checked against measurements, and such a one also has the error of the face's vacuum level. The lines are for this coverage, and include the field of the species in the other cells. In three PBEsol tests outside metals, a quarter of the coverage moved a line by 0.14 to 0.37 eV, or 14 to 27% of the species' change to the vacuum level. A line also depends on its structure: bonds 0.02 Å shorter moved one molecule's Hf 4f by 0.22 eV.", "substrate": {"about": "Its own lines are of a hole in a supercell of 96 atoms of the bulk crystal, at the slab's calculated lattice. The scales' crystals have lattices of their own, so even a pure metal's line can differ a little from the one that sets its scale.", "binding_energy_eV": {"Ni 2p3/2": {"r²SCAN": 853.74, "RPBE": 853.68, "PBEsol": 853.66}, "Si 2p3/2": {"r²SCAN": 99.57, "RPBE": 99.68, "PBEsol": 99.77}}, "clean_face's_work_function_eV": {"r²SCAN": 4.72, "RPBE": 4.54, "PBEsol": 4.73}, "work_function_with_the_species_in_r²SCAN_eV": 5.05}, "lines": [{"line": "Br 3d5/2", "atom": "Br1", "which_is": "Br, bonded to Si of the surface", "atoms_like_it_with_itself": 2, "bond_lengths_ang": {"surface Si": [2.26]}, "height_over_the_clean_face's_outermost_heavy_atom_ang": 2.2, "binding_energy_eV": {"r²SCAN": 68.8, "RPBE": 68.85, "PBEsol": 68.82}, "shifts": [{"from": "free Br2's Br bonded to Br", "eV": {"r²SCAN": -3.96, "RPBE": -4.01, "PBEsol": -3.91}, "initial-state_part_in_r²SCAN_eV": -1.16, "final-state_part_in_r²SCAN_eV": -2.8}], "in_r²SCAN": {"bader_charge_without_and_with_the_hole_e": [-0.67, -0.04], "species'_gain_of_bader_electrons_with_the_hole": 0.4, "correction_for_the_hole's_images_already_included_eV": -0.03}}, {"line": "Si 2p3/2", "atom": "Si2", "which_is": "surface Si bonded to 4 Ni and Si, and to Br of the species", "atoms_like_it_with_itself": 2, "bond_lengths_ang": {"Ni": [2.26, 2.37, 2.42, 2.43], "Si": [2.48], "species Br": [2.26]}, "height_over_the_clean_face's_outermost_heavy_atom_ang": 0.1, "binding_energy_eV": {"r²SCAN": 99.76, "RPBE": 99.82, "PBEsol": 99.93}, "shifts": [{"from": "the substrate's own line", "eV": {"r²SCAN": 0.2, "RPBE": 0.14, "PBEsol": 0.17}, "initial-state_part_in_r²SCAN_eV": 0.14, "final-state_part_in_r²SCAN_eV": 0.06}], "in_r²SCAN": {"bader_charge_without_and_with_the_hole_e": [0.79, -0.08], "correction_for_the_hole's_images_already_included_eV": 0.0}}], "agreement_of_the_functionals": {"shifts_whose_sign_they_agree_on": 2, "shifts_whose_sign_they_disagree_on": 0, "their_mean_span": "0.07 eV, or 4% of the shifts' mean size"}, "clean_face's_top_atoms'_binding_energies_in_r²SCAN_eV": ["Si bonded to 4 Ni and Si, 0.0 Å deep: 98.99", "Si bonded to 5 Ni, 0.0 Å deep: 99.49", "Si bonded to 6 Ni and Si, 1.7 Å deep: 99.35"], "structure": {"about": "In Å, with z along the outward normal. The atoms with lines are numbered, and the rest of the species and the slab's nearest atoms follow.", "cell_ang": [[10.179, 0.0, 0.0], [0.0, 11.095, 0.0], [0.0, 0.0, 19.0]], "atoms": ["Br1 0.00 0.00 0.00", "Si2 -0.41 0.71 -2.11", "Br 5.09 0.00 0.00", "Ni -2.10 2.19 -2.25", "Si 4.68 0.71 -2.11", "Ni -1.98 -0.33 -3.56", "Ni 0.48 2.95 -2.35", "Ni 0.56 -0.91 -3.64", "Si 1.47 1.28 -3.63", "Si -1.11 3.17 -3.93", "Si -0.38 0.21 -5.42"]}, "run_times": ["the ground state of a slab in VASP, in PBEsol and then RPBE and then r²SCAN (82 atoms): 1,020 s on 16 vCPUs (AMD EPYC).", "a core hole of a slab in VASP, in PBEsol and then RPBE and then r²SCAN, 2 runs (82 atoms): 959 to 1,013 s each on 16 vCPUs (AMD EPYC)."]}